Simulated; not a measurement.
{"material": "amorphous SiO₂/largely crystalline HfO₂ with an oxide layer of 75% Ce and 25% Ga", "family": "dipole layers between amorphous silica and largely crystalline hafnia", "design": {"dopant": "Ce", "codopant": "Ga", "share": 25}, "added_cations_1e14_per_cm2": {"Ce": 5.44, "Ga": 1.81}, "method": "Learned potentials made this structure. NEP89 quenched the two films, and PET-MAD relaxed them, and then, with every mass set to 25 u, melted the middle of the stack at 5000 K, held it at 3200 K for 4.5 ps, cooled it to 1400 K in 9 ps and then to 100 K, and relaxed it. r²SCAN at 500 eV (PAW, Γ point, dipole correction) then relaxed it for up to 12 steps, towards 0.12 eV/Å. Atoms tagged 0 stayed where the potentials put them, and those tagged 2 moved as one body. The undoped stacks' and crystalline oxides' values were calculated beforehand in the DFT code, with the same PAW files. A threshold shift is the vacuum step of a blank, which is the same stack with a layer of HfO₂, less this stack's.", "check_against_measurements": "This method missed its check: for six elements, differences between mean shifts were 0.32 V off, where 0.25 was allowed and predicting no change gives 0.44. That supports a large change's direction, and not its size. The other quantities are unchecked. No measured shift was compared for Ce. No measured shift was compared for Ga.", "limits": "There is no silicon channel, gate metal or fixed charge, and the layer was put at the interface by hand. The potentials have no explicit long-range electrostatics. PET-MAD's energies favour large dipoles more than r²SCAN's do, so it probably exaggerates differences between layers. The slab's free faces can set its gap. The melt's height is fixed by an assumed volume for each oxide, which the added thickness mostly repeats.", "note": "This is one small glass. Its step scatters from glass to glass by 0.6 to 1.2 V, depending on the layer, so only the mean of many is a prediction. A state's shares are as the DFT code divides it among the atoms, and another division would give other shares.", "zero_of_the_shifts": "The blank only adds HfO₂ to HfO₂, which should shift nothing, yet its vacuum step lies 0.26 ± 0.05 V from that of the stack with no layer, for an unknown cause. So the zero of these shifts is unsure by about that much, and those from the blank were mostly more negative than the measured ones.", "threshold_shift_of_all_cells_V": {"mean": -0.463, "standard_error": 0.065, "cells": 123, "mean_from_the_stack_with_no_layer": -0.201}, "r2SCAN": {"vacuum_step_hafnia_less_silica_eV": -0.894, "slab_gap_eV": 0.731, "highest_filled_state_shares": {"Si": 0.0, "O": 0.95, "Hf": 0.04, "Ce": 0.0, "Ga": 0.0}, "lowest_empty_state_shares": {"Si": 0.0, "O": 0.04, "Hf": 0.0, "Ce": 0.96, "Ga": 0.0}, "threshold_shift_V": -1.508, "largest_force_left_eV_per_angstrom": 0.297, "dopants": {"Ce": {"effective_coordination_number": 4.63, "oxygen_bond_angstrom": 2.217, "share_of_its_oxygens_on_Si": 0.52, "share_of_its_oxygens_on_Hf": 0.52}, "Ga": {"effective_coordination_number": 4.38, "oxygen_bond_angstrom": 1.867, "share_of_its_oxygens_on_Si": 0.22, "share_of_its_oxygens_on_Hf": 0.78}}, "Si_O_Si_bridges": 40, "oxygens_on_one_Si": 16, "O_O_bonds": 0}, "structure_from_the_learned_potentials": {"cell_angstrom": [10.5, 10.5, 29.0], "elements": "Si O O O O O Si Si Si O O Si O O O O Si O Si O O Si Si O O O Si O O Si O O Si Si O Si O Si O O Si Si Si O O O O O Si O O O O O O O O O Si O O O Si O Si O Si O O O Si O Hf Hf Hf O O O O O O O O O O O O Hf Hf Hf O O Hf Hf Hf O Hf Hf O Hf Hf O O O O O Hf O O O Hf Hf O Hf O O O Hf O Hf O O O O O O O O Hf O O O O O O Hf Hf Hf O Hf O O O O O Ce O Ce Ga O O O Ce O O O Ce O O O Ga O O O Ce O Ce", "tags": "11100010111010010101100000010100011110001100100101010010101101101001010122221122211221111112112221212121112211112111221221111222221221212221112211111111111111111111111", "positions_angstrom": [[9.901, 6.704, 10.642], [9.052, 5.641, 9.665], [5.585, 9.339, 9.983], [1.648, 9.165, 5.416], [3.771, 7.743, 5.038], [7.476, 1.032, 5.679], [3.793, 3.717, 12.018], [8.667, 5.42, 8.092], [5.077, 6.144, 12.61], [4.25, 6.34, 13.977], [4.165, 5.238, 11.618], [5.131, 8.196, 5.825], [7.378, 7.707, 14.189], [7.151, 5.95, 7.972], [3.136, 3.356, 6.981], [7.966, 0.306, 14.188], [9.757, 3.975, 6.07], [6.818, 3.854, 10.089], [4.71, 3.02, 6.953], [4.604, 2.693, 11.078], [1.739, 4.29, 9.173], [0.182, 9.459, 6.032], [2.316, 7.725, 5.734], [6.136, 0.165, 7.701], [9.752, 8.157, 5.695], [8.655, 4.036, 7.258], [6.038, 0.501, 6.142], [3.632, 9.697, 11.698], [9.465, 2.635, 5.265], [1.085, 4.447, 10.656], [4.958, 1.707, 6.015], [1.26, 6.576, 5.315], [10.224, 6.617, 5.88], [4.429, 8.594, 10.81], [6.82, 3.156, 14.85], [5.769, 2.658, 9.948], [2.323, 0.803, 13.413], [5.891, 5.716, 6.983], [1.317, 1.88, 8.283], [0.708, 3.971, 6.787], [6.557, 10.362, 9.216], [7.906, 4.317, 15.219], [0.189, 0.71, 8.442], [9.818, 6.382, 7.451], [9.954, 8.261, 10.259], [0.458, 9.828, 7.608], [9.933, 0.17, 5.316], [6.513, 1.23, 10.046], [9.016, 1.282, 6.032], [3.707, 3.27, 13.568], [6.062, 6.858, 5.809], [10.348, 0.335, 9.964], [9.345, 1.273, 7.653], [4.539, 5.926, 7.875], [3.598, 7.721, 9.718], [2.402, 7.455, 7.344], [8.035, 9.71, 9.298], [9.585, 5.311, 5.142], [3.607, 10.394, 13.216], [2.181, 3.712, 11.633], [4.741, 8.423, 7.396], [5.223, 7.651, 11.902], [8.695, 0.946, 12.858], [5.104, 2.772, 8.498], [9.239, 9.711, 10.376], [5.697, 9.625, 5.319], [1.774, 3.389, 7.852], [0.888, 6.072, 10.794], [5.662, 4.224, 6.384], [6.49, 5.405, 12.674], [3.788, 7.325, 8.151], [10.175, 1.436, 13.18], [4.461, 4.455, 23.522], [7.961, 9.707, 23.54], [6.21, 1.79, 22.425], [7.961, 0.675, 22.148], [0.053, 6.221, 17.288], [4.844, 7.071, 16.714], [6.212, 8.413, 23.909], [4.462, 3.202, 21.937], [7.964, 8.456, 21.955], [3.979, 9.168, 14.237], [10.085, 2.368, 18.006], [6.208, 5.602, 23.955], [6.207, 0.356, 23.961], [5.025, 0.746, 13.487], [7.277, 1.686, 17.298], [3.144, 6.068, 15.597], [4.325, 6.937, 19.083], [1.468, 1.053, 17.045], [2.314, 7.947, 16.024], [4.461, 0.674, 22.14], [0.315, 4.16, 16.931], [0.925, 2.636, 19.702], [4.46, 9.709, 23.537], [0.96, 0.676, 22.141], [0.96, 4.456, 23.528], [7.858, 6.058, 19.745], [4.463, 8.454, 21.954], [8.136, 2.238, 19.057], [7.959, 4.454, 23.526], [4.22, 4.346, 16.063], [2.71, 0.359, 23.958], [6.388, 1.896, 20.214], [8.812, 4.815, 13.922], [0.214, 10.166, 16.342], [2.712, 7.045, 22.434], [9.707, 3.163, 23.901], [9.008, 3.853, 16.263], [9.686, 6.921, 20.237], [4.669, 2.781, 19.803], [0.973, 6.494, 19.161], [9.714, 8.415, 23.911], [3.995, 9.094, 16.47], [9.711, 1.738, 20.383], [8.677, 8.534, 16.451], [7.961, 5.93, 22.142], [9.71, 1.793, 22.429], [0.639, 8.418, 18.5], [9.712, 7.046, 22.436], [2.712, 5.603, 23.955], [1.216, 0.578, 19.004], [2.002, 3.037, 17.82], [8.683, 10.458, 18.753], [2.676, 6.938, 20.228], [2.712, 3.163, 23.893], [0.956, 3.203, 21.943], [9.712, 0.358, 23.962], [2.711, 1.792, 22.424], [7.96, 3.203, 21.94], [6.062, 9.401, 15.949], [9.71, 5.603, 23.955], [0.962, 5.928, 22.141], [7.429, 7.029, 18.161], [0.961, 8.453, 21.954], [6.873, 7.408, 16.35], [0.96, 9.71, 23.536], [6.211, 7.045, 22.434], [6.209, 3.161, 23.894], [0.216, 8.057, 16.325], [2.736, 5.906, 17.827], [7.116, 5.586, 15.75], [4.462, 5.928, 22.137], [2.711, 8.415, 23.908], [3.264, 0.493, 16.383], [5.021, 2.402, 15.533], [7.912, 4.195, 19.171], [8.439, 0.158, 16.52], [8.913, 6.716, 13.77], [8.648, 10.104, 11.846], [7.836, 2.163, 12.273], [2.823, 2.149, 20.305], [1.289, 2.68, 13.661], [10.349, 7.435, 14.52], [4.635, 2.469, 17.821], [4.518, 4.696, 19.265], [8.09, 4.221, 11.743], [6.046, 6.775, 20.296], [4.073, 8.782, 18.43], [10.251, 3.723, 11.173], [3.521, 4.134, 17.755], [8.991, 6.553, 11.95], [0.516, 4.542, 19.197], [1.544, 4.866, 15.373], [6.287, 9.409, 13.64], [0.814, 2.369, 15.646], [10.261, 9.745, 19.898]]}, "structure_after_r2SCAN": {"cell_angstrom": [10.5, 10.5, 29.0], "elements": "Si O O O O O Si Si Si O O Si O O O O Si O Si O O Si Si O O O Si O O Si O O Si Si O Si O Si O O Si Si Si O O O O O Si O O O O O O O O O Si O O O Si O Si O Si O O O Si O Hf Hf Hf O O O O O O O O O O O O Hf Hf Hf O O Hf Hf Hf O Hf Hf O Hf Hf O O O O O Hf O O O Hf Hf O Hf O O O Hf O Hf O O O O O O O O Hf O O O O O O Hf Hf Hf O Hf O O O O O Ce O Ce Ga O O O Ce O O O Ce O O O Ga O O O Ce O Ce", "tags": "11100010111010010101100000010100011110001100100101010010101101101001010122221122211221111112112221212121112211112111221221111222221221212221112211111111111111111111111", "positions_angstrom": [[9.922, 6.611, 10.649], [9.007, 5.63, 9.671], [5.745, 9.112, 9.928], [1.648, 9.165, 5.416], [3.771, 7.743, 5.038], [7.476, 1.032, 5.679], [3.719, 3.6, 11.938], [8.667, 5.42, 8.092], [5.297, 5.863, 12.569], [4.619, 5.937, 14.03], [4.253, 5.08, 11.599], [5.131, 8.196, 5.825], [7.903, 7.256, 14.378], [7.151, 5.95, 7.972], [3.136, 3.356, 6.981], [8.353, 0.015, 14.391], [9.757, 3.975, 6.07], [6.802, 3.67, 10.194], [4.71, 3.02, 6.953], [4.446, 2.542, 10.981], [1.891, 4.266, 9.174], [0.182, 9.459, 6.032], [2.316, 7.725, 5.734], [6.136, 0.165, 7.701], [9.752, 8.157, 5.695], [8.655, 4.036, 7.258], [6.038, 0.501, 6.142], [3.994, 9.484, 11.862], [9.465, 2.635, 5.265], [1.101, 4.322, 10.593], [4.958, 1.707, 6.015], [1.26, 6.576, 5.315], [10.224, 6.617, 5.88], [4.646, 8.393, 10.845], [7.376, 2.814, 15.064], [5.702, 2.541, 9.951], [2.826, 0.399, 13.816], [5.891, 5.716, 6.983], [1.317, 1.88, 8.283], [0.708, 3.971, 6.787], [6.583, 10.276, 9.205], [8.61, 3.854, 15.225], [0.189, 0.71, 8.442], [9.818, 6.382, 7.451], [9.98, 8.166, 10.246], [0.458, 9.828, 7.608], [9.933, 0.17, 5.316], [6.396, 1.092, 10.097], [9.016, 1.282, 6.032], [3.755, 3.124, 13.47], [6.062, 6.858, 5.809], [10.404, 0.284, 9.969], [9.345, 1.273, 7.653], [4.539, 5.926, 7.875], [3.67, 7.662, 9.753], [2.402, 7.455, 7.344], [8.108, 9.74, 9.331], [9.585, 5.311, 5.142], [4.091, 10.018, 13.434], [2.086, 3.636, 11.709], [4.741, 8.423, 7.396], [5.457, 7.371, 11.871], [8.995, 0.71, 13.01], [5.104, 2.772, 8.498], [9.322, 9.639, 10.392], [5.697, 9.625, 5.319], [1.774, 3.389, 7.852], [0.888, 5.935, 10.794], [5.662, 4.224, 6.384], [6.707, 5.134, 12.642], [3.788, 7.325, 8.151], [10.506, 1.134, 13.335], [5.061, 3.734, 23.685], [8.561, 8.986, 23.703], [6.811, 1.069, 22.588], [8.561, -0.046, 22.311], [0.66, 5.537, 17.434], [5.56, 6.384, 16.727], [6.813, 7.692, 24.072], [5.062, 2.481, 22.1], [8.565, 7.735, 22.118], [4.488, 8.69, 14.32], [10.536, 1.82, 18.166], [6.809, 4.881, 24.118], [6.808, -0.365, 24.124], [5.534, 0.318, 13.738], [7.9, 1.107, 17.343], [3.822, 5.279, 15.699], [4.896, 6.217, 19.268], [2.356, 0.375, 17.213], [2.916, 7.151, 16.122], [5.061, -0.047, 22.303], [0.892, 3.474, 17.124], [1.504, 1.957, 19.883], [5.061, 8.988, 23.7], [1.561, -0.045, 22.304], [1.561, 3.735, 23.69], [8.46, 5.44, 19.866], [5.063, 7.733, 22.116], [8.696, 1.601, 19.23], [8.56, 3.733, 23.688], [4.842, 3.543, 16.184], [3.311, -0.362, 24.121], [6.968, 1.208, 20.365], [9.228, 4.403, 13.799], [1.123, 9.455, 16.496], [3.313, 6.324, 22.597], [10.308, 2.442, 24.063], [9.838, 3.124, 15.948], [10.307, 6.226, 20.401], [5.243, 2.108, 20.041], [1.561, 5.815, 19.33], [10.314, 7.694, 24.074], [4.586, 8.301, 16.562], [10.28, 1.059, 20.533], [9.366, 8.211, 16.497], [8.562, 5.209, 22.305], [10.31, 1.072, 22.592], [1.208, 7.74, 18.652], [10.313, 6.325, 22.598], [3.313, 4.882, 24.118], [1.768, -0.042, 19.105], [2.614, 2.357, 18.001], [9.366, 9.917, 18.757], [3.262, 6.214, 20.394], [3.312, 2.442, 24.056], [1.556, 2.482, 22.106], [10.312, -0.363, 24.125], [3.311, 1.071, 22.586], [8.561, 2.482, 22.103], [6.558, 8.805, 16.04], [10.311, 4.882, 24.118], [1.563, 5.206, 22.304], [8.183, 6.598, 18.361], [1.562, 7.732, 22.116], [7.599, 6.967, 16.534], [1.561, 8.988, 23.699], [6.812, 6.324, 22.596], [6.81, 2.44, 24.057], [0.844, 7.367, 16.428], [3.394, 5.214, 17.96], [8.164, 5.171, 16.011], [5.062, 5.207, 22.299], [3.311, 7.694, 24.07], [4.106, -0.206, 16.601], [6.028, 1.562, 16.014], [8.471, 3.572, 19.256], [9.546, -0.124, 16.513], [9.392, 6.285, 13.814], [8.854, 9.908, 11.944], [8.137, 1.918, 12.424], [3.398, 1.448, 20.47], [1.747, 2.284, 13.964], [10.883, 6.769, 14.648], [5.261, 1.749, 18.054], [5.12, 3.988, 19.421], [8.259, 3.944, 11.677], [6.644, 6.061, 20.423], [4.619, 8.015, 18.523], [10.233, 3.511, 10.715], [4.151, 3.438, 17.889], [9.128, 6.419, 12.022], [1.132, 3.865, 19.374], [2.142, 4.098, 15.581], [6.767, 8.924, 13.819], [1.374, 1.551, 15.936], [10.811, 9.084, 19.985]]}, "run_times": ["melt and quench of 2 cells with the learned potential PET-MAD, 64 runs (167 atoms): 2,063 to 5,001 s each on 4 vCPUs (AMD EPYC, Intel Xeon).", "r²SCAN relaxation, 128 runs (167 atoms): 434 to 13,799 s each on 16 vCPUs (AMD EPYC, Intel Xeon).", "HSE06 single point, 4 runs (167 atoms): 563 to 1,136 s each on 16 vCPUs (AMD EPYC, Intel Xeon)."]}